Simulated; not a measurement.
{"formula": "SrSeO3", "space_group": "P2_1/c", "property": "point defect", "of": {"defect": "interstitial H"}, "method": {"name": "HSE06 supercell at one k-point, with the atoms held where r²SCAN+rVV10 left them after a search in PBEsol, and corrected for its size", "program": "VASP 6.6.1, with our DFT code for the band gap and the permittivities, and pydefect 0.10.1 for the correction", "known_error": "Hydrogen's levels were 0.09 eV from measured ones on average in eight semiconductors, though in wide gaps it came out deep where a shallow state is also seen."}, "notes": ["Charges from +1 to −1 were calculated, in a supercell of 80 atoms whose images lie 11.4 Å apart. There, at one mean-value k-point, away from Γ, VASP relaxed eleven defect structures with PBEsol, and then, with r²SCAN+rVV10, the best at each charge that the defect held. A relaxation stops, often at its first step in the second functional, once it is predicted to gain under 4 meV more in the first or 8 meV in the second, and that gain is counted. One that runs out of steps may have up to 50 meV left. The size correction (after Kumagai and Oba) uses a static permittivity of 9.1 to 16.7 by axis.", "Only its likeliest places were calculated, so a lower one may have been missed. Only the nearest neighbours are listed, so longer bonds may be left out.", "The remaining notes are on the crystal's structure and ground state.", "The gap in r²SCAN+rVV10 is typically 20 to 30% too narrow, by our tests."], "caution": "Some of these results are doubtful; see the notes after them.", "values": {"host_band_gap_eV": 5.89, "stable_charges": [1, -1], "transition_levels": [{"charges": "+1/-1", "above_valence_band_eV": 3.35, "below_conduction_band_eV": 2.53}]}, "structure": {"cell": {"a": 5.706, "b": 6.486, "c": 8.132, "beta": 95.38}, "sites": [["Sr", "4e", 0.1454, 0.215, 0.1746], ["Se", "4e", 0.3424, 0.6927, 0.0823], ["O", "4e", 0.0966, 0.6584, 0.5973], ["O", "4e", 0.3539, -0.0628, 0.7657], ["O", "4e", 0.2296, 0.5087, 0.9479]], "relaxed_in": "r²SCAN+rVV10", "starting_structure": "a calculated one from the Alexandria database"}, "ground_state": {"method": "r²SCAN+rVV10", "program": "our DFT code", "energy_above_hull_meV_per_atom": 71, "magnetic_order": "none"}, "notes_on_the_results": {"notes": ["VASP then ran HSE06 on four of the defect's structures and on the perfect cell, with the atoms held. Those are the states that were stable in r²SCAN or might become so, and the hybrid hasn't tested any other charge. The valence-band top is the perfect cell's highest level, moved by r²SCAN's step from its k-point to the true top, and the gap of 5.9 eV is HSE06's by our DFT code.", "As the Fermi level rises through the gap, the defect's charge goes from +1 to −1. (+1/−1) lies 3.35 eV above the valence-band top and 2.53 eV below the conduction-band bottom. It takes more than one electron at once (negative U), and there the charge 0 lies 0.11 eV higher.", "Counting from the valence-band top, the study from r²SCAN+rVV10's energies, in the same gap, has (+1/−1) at 3.31 eV.", "At a charge of +1, it has 2 O at 1.17 to 1.25 Å. At a charge of −1, it has 1 O at 0.97 Å, and one Se atom has moved 0.9 Å away from it.", "In r²SCAN+rVV10 the lowest state at a charge of −1 came from the proton's own structure, and lies 0.76 eV below the best from the other starting structures.", "HSE06 often makes so wide a gap too narrow, by a few tenths of an eV or, in the widest, by over 2 eV, so levels may lie further from one edge or both than is given, and one just inside the true gap may be missed.", "The remaining notes are on the crystal's structure and ground state.", "The crystal's relaxation moved far from the starting structure.", "The crystal's strongest bonds, judged by their lengths, formed layers before its relaxation, and now form a three-dimensional network.", "The crystal lies 71 meV per atom above another structure of this formula, a measured one (COD 2213989) in space group P2_1/m."]}, "run_times": {"this_property": ["Our DFT code, r²SCAN single point (20 atoms, 36 k-points): 25 s on 4 vCPUs (Intel Xeon).", "Our DFT code, r²SCAN single point (20 atoms, 126 k-points): 17 s on 16 vCPUs (Intel Xeon).", "Our DFT code, r²SCAN single point with band energies (20 atoms, 36 k-points, bands at 94 k-points): 16 s on 16 vCPUs (Intel Xeon).", "Our DFT code, r²SCAN single point with band energies, 2 runs (20 atoms): 23 s (60 k-points, bands at 4 k-points) and 28 s (36 k-points, bands at 10 k-points) on 4 vCPUs (Intel Xeon).", "Our DFT code, HSE06 single point (20 atoms, 24 k-points): 51 s on 16 vCPUs (Intel Xeon).", "Our DFT code, r²SCAN DFPT Γ-point phonons, permittivity and Born charges with their ground state (20 atoms, 36 k-points, further k-points of its own for the field's response): 45 s on 16 vCPUs (Intel Xeon).", "pydefect, finite-size charge corrections, 15 runs: 1 to 2 s each on 4 vCPUs, summing to 28 s.", "Its runs, timed or not, include those on the perfect crystal, and the semilocal search for the defect's structures."]}}